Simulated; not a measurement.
{"formula": "MgPd7Sb2", "space_group": "I4/mmm", "property": "plasma frequency and Fermi velocity", "method": {"name": "r²SCAN", "program": "The DFT code and BoltzTraP2 26.3.1", "known_error": "In our tests on 28 metals, its plasma frequencies missed the measured ones by 13% in the median and were mostly too high, most of all in the magnets Fe and FeSn, at 1.7 and 2.6 times the measured."}, "notes": ["BoltzTraP2 interpolated the bands from 741 irreducible k-points. The sums over the Fermi surface are at 300 K, without spin–orbit coupling. The plasma frequency is Drude's, unscreened. All electrons are taken to have one mean free path λ, which isn't calculated. Correlations that make electrons heavier are left out."], "values": {"plasma_frequency_eV": 4.82, "rms_fermi_velocity_1e5_m_per_s": 7.45, "resistivity_times_mean_free_path_1e-16_ohm_m2": 16.9, "lowest_plasma_frequency_eV": 4.64, "highest_plasma_frequency_eV": 5.17, "resistivity_times_mean_free_path_along_best_axis_1e-16_ohm_m2": 15.1, "resistivity_times_mean_free_path_along_worst_axis_1e-16_ohm_m2": 17.9}, "structure": {"cell": {"a": 4.022, "c": 21.753}, "sites": [["Mg", "2a", 0, 0, 0], ["Pd", "2b", 0, 0, 0.5], ["Pd", "4d", 0, 0.5, 0.25], ["Pd", "8g", 0, 0.5, 0.089], ["Sb", "4e", 0, 0, 0.3328]], "relaxed_in": "r²SCAN", "starting_structure": "a calculated one from the Alexandria database"}, "ground_state": {"method": "r²SCAN", "program": "dft", "energy_above_hull_meV_per_atom": 51, "magnetic_order": "none"}, "notes_on_the_results": {"notes": ["The plasma frequency is 4.64 eV in the ab plane and 5.17 along c, with a root mean square of 4.82. On their own k-mesh, these sums have 0.28 states per eV and atom at the Fermi level.", "The resistivity times λ is 17.9 × 10⁻¹⁶ Ω m² in the ab plane and 15.1 along c, with a harmonic mean of 16.9."]}, "run_times": {"this_property": ["r²SCAN single point with band energies (10 atoms, 256 k-points, bands at 60 k-points): 20 s on 4 vCPUs (AMD EPYC).", "r²SCAN single point with band energies, 6 runs (10 atoms, 256 k-points): from 11 s (bands at 119 k-points) to 33 s (bands at 741 k-points) on 16 vCPUs (AMD EPYC), summing to 2.1 min.", "BoltzTraP2, band interpolation and Boltzmann transport, 4 runs (10 atoms, 7 bands): from 9 s (302 irreducible k-points) to 13 s (741 irreducible k-points) on 4 vCPUs (Intel Xeon), summing to 43 s.", "Together these used 38 vCPU-minutes."]}}